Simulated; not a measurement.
{"formula": "MnFe5Al4", "space_group": "Pmm2", "property": "orbital make-up of the electronic states", "method": {"name": "r²SCAN, with Löwdin's projections of the states", "program": "our DFT code", "known_error": "In our tests on 61 crystals, our DFT code and VASP agreed within 0.05 eV on a centre and 1 point on a share nine times in ten, but another choice of orbitals often changes a share by 10 to 60% of itself, and typically moves a centre by 0.1 eV, or by 0.3 for an early metal's d and 0.7 for a metal's p."}, "notes": ["Our DFT code projects the states on free atoms' orbitals, made orthogonal by Löwdin's method, and our own script averages over energy, so counts and shares are approximate.", "A shell's centre is the mean energy of the middle 80% of its filled states, over all its element's atoms, and its marks are the means around their 10% and 90% points. Its count includes its share of the bonds, so a formally empty shell has one too.", "Energies are from the Fermi level, and states are counted down to −12 eV, or −17 for Al 3p. A shell may have gaps between its marks, so its centre is a mean and needn't be a level. Weight in a distant band can pull a mark far out, and the centre too.", "Densities of states are of both spins, and are converged to about 5%, except beside narrow peaks and in dips. Those at the Fermi level are averaged over about 0.1 eV, so beside a steep edge they take in its tail.", "The rest of the states lies in shells that aren't named, such as most elements' outer s, or in no orbital, as between the atoms. Most metals' empty p shells aren't projected on, so their neighbours' counts and shares take in part of that weight.", "The remaining notes are on the crystal's structure and ground state.", "r²SCAN puts the magnetic metals Cr, Fe and Co too low in energy beside many of their compounds, so one that has been made can seem unstable, most of all where that element is among its competing phases.", "r²SCAN can give a metal moments that are too large, or that the real one lacks, and can choose the wrong order."], "caution": "The crystal's structure or ground state is in some doubt; see the notes after the results.", "values": {"filled_shells": {"Mn 3d": {"electrons_per_atom": 5.7, "centre_eV": -2.75, "lower_mark_eV": -4.5, "upper_mark_eV": -0.8}, "Fe 3d": {"electrons_per_atom": 6.8, "centre_eV": -2.72, "lower_mark_eV": -4.6, "upper_mark_eV": -0.9}, "Al 3p": {"electrons_per_atom": 2.5, "centre_eV": -4.12, "lower_mark_eV": -7.9, "upper_mark_eV": -1.1}}, "states_at_the_fermi_level_per_eV_per_atom": 0.47, "mean_states_per_eV_per_atom_in_ranges_from_the_fermi_level": {"−1.5 to 0 eV": 0.68, "−0.3 to 0 eV": 0.49, "0 to 0.3 eV": 0.37, "0 to 1.5 eV": 0.76}, "shares_at_the_fermi_level_percent": {"Fe 3d": 61, "Al 3p": 16, "Mn 3d": 11, "the rest": 11}, "states_at_the_fermi_level_per_eV_per_atom_of_its_element": {"Mn 3d": 0.54, "Fe 3d": 0.58, "Al 3p": 0.19}}, "structure": {"cell": {"a": 2.622, "b": 13.083, "c": 3.736}, "sites": [["Mn", "1a", 0, 0, 0], ["Fe", "1d", 0.5, 0.5, 0.4953], ["Fe", "2h", 0.5, 0.1012, 0.4947], ["Fe", "2h", 0.5, 0.3004, 0.4968], ["Al", "2g", 0, 0.1976, 0.997], ["Al", "2g", 0, 0.3993, 0.9954]], "relaxed_in": "r²SCAN", "starting_structure": "a calculated one from the Alexandria database"}, "ground_state": {"method": "r²SCAN", "program": "our DFT code", "energy_above_hull_meV_per_atom": 81, "magnetic_order": "antiferromagnetic"}, "notes_on_the_results": {"notes": ["Within 1.5 eV of the Fermi level the density of states, per eV and atom and averaged over about 0.1 eV, is highest (1.26) at +1.10 eV. Within 1.5 eV of the Fermi level it is lowest (0.33) at +0.20 eV.", "The remaining notes are on the crystal's structure and ground state.", "The crystal's structure is within 0.1 Å of space group Pmmm.", "The crystal's relaxation began in space group P4/mmm with 10 atoms in the primitive cell, and didn't keep that symmetry.", "Against the structure on which the magnetic orders were first compared, the lowest one's relaxation strains the crystal by up to 19.6% and shifts atoms by up to 0.09 Å."]}, "run_times": {"this_property": ["Our DFT code, r²SCAN single point with density of states (20 atoms, 195 k-points, 1,125-point k-mesh for the density of states, spin-polarised): 72 s on 16 vCPUs (AMD EPYC)."]}}